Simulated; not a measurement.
{"formula": "Gd2Y3S6", "space_group": "C2/m", "property": "band gap", "method": {"name": "HSE06, without phonons or spin–orbit coupling", "program": "dft", "known_error": "In our tests HSE06 left no gap in two magnets that are measured to have one of about 1 eV or more."}, "notes": ["The calculation keeps the crystal's symmetry, so it could miss a gap that needs orbitals or charges to order, or atoms to pair.", "The remaining notes are on the crystal's structure and ground state.", "r²SCAN can choose the wrong magnetic order in a metal."], "values": {"band_gap_eV": 0.0}, "structure": {"cell": {"a": 6.791, "b": 11.751, "c": 6.793, "beta": 109.43}, "sites": [["Gd", "4g", 0, 0.1655, 0], ["Y", "2c", 0, 0, 0.5], ["Y", "4h", 0, 0.3371, 0.5], ["S", "4i", 0.2512, 0, 0.2506], ["S", "8j", 0.2472, 0.1675, 0.7444]], "relaxed_in": "r²SCAN", "starting_structure": "a guess, made by putting other elements into another crystal's structure, and relaxing or resizing it with learned potentials"}, "ground_state": {"method": "r²SCAN", "program": "dft", "energy_above_hull_meV_per_atom": 0, "band_gap_eV": 0.0, "magnetic_order": "antiferromagnetic"}, "run_times": {"this_property": ["HSE06 single point with band energies, 2 runs (22 atoms, 36 k-points, bands at 9 k-points, spin-polarised): 2.4 to 3.6 min each on 32 vCPUs (Intel Xeon).", "PBEsol+U single point, 2 runs (22 atoms, 9 k-points, spin-polarised): 11 to 25 s each on 4 vCPUs (Intel Xeon).", "PBEsol+U search for the lowest filling of the orbitals (22 atoms, 9 k-points, spin-polarised, light settings): 48 s on 4 vCPUs (Intel Xeon).", "Together these used 3.3 vCPU-hours."]}}